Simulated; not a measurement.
{"formula": "BaAgZrF7", "space_group": "Pnma", "property": "spin–orbit splittings at the band edges", "method": {"name": "r²SCAN with spin–orbit coupling", "program": "dft", "known_error": "In our tests on 11 semiconductors with no atom heavier than tellurium, r²SCAN's split-off energies were typically 5% under the measured ones (in Carrier and Wei, arXiv:cond-mat/0403409), while its gaps are usually too narrow, and its spin splittings have had only one test against measurement (Sakano et al., arXiv:1205.3005)."}, "notes": ["The bands, and so the gap, were made self-consistent with spin–orbit coupling, with no atom moved.", "The crystal has an inversion, which with time reversal keeps every level twofold, so no band's spins are split.", "Coordinates of k are in the reciprocal axes of the conventional cell.", "The remaining notes are on the crystal's structure and ground state.", "r²SCAN puts Cu's and Ag's filled d levels too high, so such a compound's gap is typically 1 to 2 eV too narrow, and can close."], "values": {"r²SCAN_gap_without_the_coupling_eV": 4.04, "r²SCAN_gap_with_the_coupling_eV": 3.91, "valence_top_at": "near k = (0.33, 0, 0)", "conduction_bottom_at": "Γ", "valence_spin_splitting_meV": 0, "valence_spin_splitting_coefficient_α_eV_Å": 0, "conduction_spin_splitting_meV": 0, "conduction_spin_splitting_coefficient_α_eV_Å": 0}, "structure": {"cell": {"a": 9.195, "b": 5.592, "c": 11.431}, "sites": [["Ag", "4c", 0.1321, 0.25, 0.0525], ["Ba", "4c", 0.0361, 0.25, 0.6731], ["Zr", "4c", 0.2406, 0.25, 0.357], ["F", "4c", 0.0146, 0.25, 0.3275], ["F", "8d", 0.086, 0.5199, 0.8809], ["F", "8d", 0.1622, 0.014, 0.4804], ["F", "8d", 0.2142, 0.5016, 0.2266]], "relaxed_in": "r²SCAN", "starting_structure": "a guess, made by putting other elements into another crystal's structure, and relaxing or resizing it with learned potentials"}, "ground_state": {"method": "r²SCAN", "program": "dft", "energy_above_hull_meV_per_atom": 2, "magnetic_order": "none"}, "notes_on_the_results": {"notes": ["Without the coupling, neither edge is a threefold level that lies clear of the other bands, so no split-off energy is given."]}, "run_times": {"this_property": ["r²SCAN+SOC single point with band energies (40 atoms, 16 k-points, with a search for the band edges over many further k-points): 42 s on 16 vCPUs (AMD EPYC)."]}}